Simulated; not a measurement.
{"series": "The ions of ZrCl₂₋ₙ(OH)ₙ, in the gas", "what_changes": "the number of Cl ligands that OH replaces, n", "about": "These values are gathered from the members' own records, and the series may have further members that aren't given here. A pair of members is compared in the methods that have both. The methods disagree on it if two put it in opposite orders, each by more than any stated margin, and it's otherwise too close to tell if one is within that margin. Signs are counted likewise. A percentage is null where the mean size is within the margin. Agreement between methods doesn't show that they're right.", "quantities": [{"quantity": "the vertical ionisation energy, in eV", "methods_and_checks": ["Single points in PySCF, in a triple-zeta basis with diffuse functions (quadruple zeta for CCSD(T)), on ωB97X-D3(BJ) structures, with a shared spin–orbit shift and, unless the value is vertical, zero-point energy. A member may never have been made. The check that follows covers only the members that are marked as within it. On 24 measured vertical ionisation energies of transition metals' compounds (d⁰ and d¹⁰ halides and oxides, metallocenes and two carbonyls), ωB97M-V is off by a mean of 0.22 eV (2.3%), which passes the limit of 5% that was set beforehand, as do its trends."], "members": [{"member": "ZrCl2", "note": "It's within the check. The lowest state of ZrCl2⁺ at the neutral's structure differs from the neutral's by more than one electron's orbital, so a spectrum's first strong band may be another's.", "ωB97M-V": 7.42, "PBE0-D3(BJ)": 7.54, "r²SCAN-D4": 7.58, "B2GP-PLYP-D3(BJ)": 7.51, "CCSD(T)": 7.57}, {"member": "ZrCl(OH)", "note": "The lowest state of ZrCl(OH)⁺ at the neutral's structure differs from the neutral's by more than one electron's orbital, so a spectrum's first strong band may be another's. The singlet of ZrCl(OH) lies too close to its triplet to be sure of its spin.", "ωB97M-V": 6.86, "PBE0-D3(BJ)": 7.01, "r²SCAN-D4": 7.05, "B2GP-PLYP-D3(BJ)": 6.96, "CCSD(T)": 7.03}, {"member": "Zr(OH)2", "note": "The methods disagree on the spin of Zr(OH)2: the singlet is lower in ωB97M-V, by up to 0.05 eV. The relaxed Zr(OH)2 is taken as the triplet in every method. The lowest state of Zr(OH)2⁺ at the neutral's structure differs from the neutral's by more than one electron's orbital, so a spectrum's first strong band may be another's.", "ωB97M-V": 6.29, "PBE0-D3(BJ)": 6.47, "r²SCAN-D4": 6.51, "B2GP-PLYP-D3(BJ)": 6.42, "CCSD(T)": 6.5}], "agreement": {"margin": 0.05, "all methods": {"on_each_member's_sign": {"agree": 3, "disagree": 0}, "on_each_pair's_order": {"agree": 3, "disagree": 0}}, "PBE0-D3(BJ) against ωB97M-V": {"on_each_member's_sign": {"agree": 3, "disagree": 0}, "on_each_pair's_order": {"agree": 3, "disagree": 0}, "mean_difference": 0.15, "mean_absolute_difference_as_percent_of_the_mean_size": 2.2, "mean_absolute_difference_in_changes_between_members_as_percent_of_their_mean_size": 5.3}, "r²SCAN-D4 against ωB97M-V": {"on_each_member's_sign": {"agree": 3, "disagree": 0}, "on_each_pair's_order": {"agree": 3, "disagree": 0}, "mean_difference": 0.19, "mean_absolute_difference_as_percent_of_the_mean_size": 2.8, "mean_absolute_difference_in_changes_between_members_as_percent_of_their_mean_size": 5.3}, "B2GP-PLYP-D3(BJ) against ωB97M-V": {"on_each_member's_sign": {"agree": 3, "disagree": 0}, "on_each_pair's_order": {"agree": 3, "disagree": 0}, "mean_difference": 0.107, "mean_absolute_difference_as_percent_of_the_mean_size": 1.6, "mean_absolute_difference_in_changes_between_members_as_percent_of_their_mean_size": 3.5}, "CCSD(T) against ωB97M-V": {"on_each_member's_sign": {"agree": 3, "disagree": 0}, "on_each_pair's_order": {"agree": 3, "disagree": 0}, "mean_difference": 0.177, "mean_absolute_difference_as_percent_of_the_mean_size": 2.6, "mean_absolute_difference_in_changes_between_members_as_percent_of_their_mean_size": 5.3}}}, {"quantity": "the adiabatic ionisation energy, in eV", "methods_and_checks": ["Single points in PySCF, in a triple-zeta basis with diffuse functions (quadruple zeta for CCSD(T)), on ωB97X-D3(BJ) structures, with a shared spin–orbit shift and, unless the value is vertical, zero-point energy. A member may never have been made. Each ion has the lowest form that any start reached. Other isomers weren't searched for, and may lie lower. The check that follows covers only the members that are marked as within it. On 23 measured adiabatic ionisation energies of transition metals' compounds (small oxides, carbonyls, Cp compounds and three monofluorides), ωB97M-V is off by a mean of 0.22 eV (2.9%), which passes the limit of 5% that was set beforehand, as do its trends."], "members": [{"member": "ZrCl2", "ωB97M-V": 7.2, "PBE0-D3(BJ)": 7.22, "r²SCAN-D4": 7.2, "B2GP-PLYP-D3(BJ)": 7.23, "CCSD(T)": 7.26}, {"member": "ZrCl(OH)", "note": "The singlet of ZrCl(OH) lies too close to its triplet to be sure of its spin.", "ωB97M-V": 6.64, "PBE0-D3(BJ)": 6.69, "r²SCAN-D4": 6.67, "B2GP-PLYP-D3(BJ)": 6.69, "CCSD(T)": 6.72}, {"member": "Zr(OH)2", "note": "The methods disagree on the spin of Zr(OH)2: the singlet is lower in ωB97M-V, by up to 0.05 eV. The relaxed Zr(OH)2 is taken as the triplet in every method.", "ωB97M-V": 6.05, "PBE0-D3(BJ)": 6.12, "r²SCAN-D4": 6.11, "B2GP-PLYP-D3(BJ)": 6.12, "CCSD(T)": 6.15}], "agreement": {"margin": 0.05, "all methods": {"on_each_member's_sign": {"agree": 3, "disagree": 0}, "on_each_pair's_order": {"agree": 3, "disagree": 0}}, "PBE0-D3(BJ) against ωB97M-V": {"on_each_member's_sign": {"agree": 3, "disagree": 0}, "on_each_pair's_order": {"agree": 3, "disagree": 0}, "mean_difference": 0.0467, "mean_absolute_difference_as_percent_of_the_mean_size": 0.7, "mean_absolute_difference_in_changes_between_members_as_percent_of_their_mean_size": 4.3}, "r²SCAN-D4 against ωB97M-V": {"on_each_member's_sign": {"agree": 3, "disagree": 0}, "on_each_pair's_order": {"agree": 3, "disagree": 0}, "mean_difference": 0.03, "mean_absolute_difference_as_percent_of_the_mean_size": 0.5, "mean_absolute_difference_in_changes_between_members_as_percent_of_their_mean_size": 5.2}, "B2GP-PLYP-D3(BJ) against ωB97M-V": {"on_each_member's_sign": {"agree": 3, "disagree": 0}, "on_each_pair's_order": {"agree": 3, "disagree": 0}, "mean_difference": 0.05, "mean_absolute_difference_as_percent_of_the_mean_size": 0.8, "mean_absolute_difference_in_changes_between_members_as_percent_of_their_mean_size": 3.5}, "CCSD(T) against ωB97M-V": {"on_each_member's_sign": {"agree": 3, "disagree": 0}, "on_each_pair's_order": {"agree": 3, "disagree": 0}, "mean_difference": 0.08, "mean_absolute_difference_as_percent_of_the_mean_size": 1.2, "mean_absolute_difference_in_changes_between_members_as_percent_of_their_mean_size": 3.5}}}, {"quantity": "the adiabatic electron affinity, in eV", "methods_and_checks": ["Single points in PySCF, in a triple-zeta basis with diffuse functions (quadruple zeta for CCSD(T)), on ωB97X-D3(BJ) structures, with a shared spin–orbit shift and, unless the value is vertical, zero-point energy. A member may never have been made. Each ion has the lowest form that any start reached. Other isomers weren't searched for, and may lie lower. The check that follows covers only the members that are marked as within it. On 36 measured adiabatic electron affinities of transition metals' compounds (mostly oxides and carbonyls, with only two halides), ωB97M-V is off by a mean of 0.20 eV (9.8%), which passes the limit of 12% that was set beforehand, as do its trends."], "members": [{"member": "ZrCl2", "ωB97M-V": 1.56, "PBE0-D3(BJ)": 1.27, "r²SCAN-D4": 1.33, "B2GP-PLYP-D3(BJ)": 1.47, "CCSD(T)": 1.58}, {"member": "ZrCl(OH)", "note": "The singlet of ZrCl(OH) lies too close to its triplet to be sure of its spin.", "ωB97M-V": 1.09, "PBE0-D3(BJ)": 0.84, "r²SCAN-D4": 0.85, "B2GP-PLYP-D3(BJ)": 1.03, "CCSD(T)": 1.15}, {"member": "Zr(OH)2", "note": "The methods disagree on the spin of Zr(OH)2: the singlet is lower in ωB97M-V, by up to 0.05 eV. The relaxed Zr(OH)2 is taken as the triplet in every method.", "ωB97M-V": 0.65, "PBE0-D3(BJ)": 0.45, "r²SCAN-D4": 0.41, "B2GP-PLYP-D3(BJ)": 0.59, "CCSD(T)": 0.73}], "agreement": {"margin": 0.05, "all methods": {"on_each_member's_sign": {"agree": 3, "disagree": 0}, "on_each_pair's_order": {"agree": 3, "disagree": 0}}, "PBE0-D3(BJ) against ωB97M-V": {"on_each_member's_sign": {"agree": 3, "disagree": 0}, "on_each_pair's_order": {"agree": 3, "disagree": 0}, "mean_difference": -0.247, "mean_absolute_difference_as_percent_of_the_mean_size": 22.4, "mean_absolute_difference_in_changes_between_members_as_percent_of_their_mean_size": 9.9}, "r²SCAN-D4 against ωB97M-V": {"on_each_member's_sign": {"agree": 3, "disagree": 0}, "on_each_pair's_order": {"agree": 3, "disagree": 0}, "mean_difference": -0.237, "mean_absolute_difference_as_percent_of_the_mean_size": 21.5, "mean_absolute_difference_in_changes_between_members_as_percent_of_their_mean_size": 1.1}, "B2GP-PLYP-D3(BJ) against ωB97M-V": {"on_each_member's_sign": {"agree": 3, "disagree": 0}, "on_each_pair's_order": {"agree": 3, "disagree": 0}, "mean_difference": -0.07, "mean_absolute_difference_as_percent_of_the_mean_size": 6.4, "mean_absolute_difference_in_changes_between_members_as_percent_of_their_mean_size": 3.3}, "CCSD(T) against ωB97M-V": {"on_each_member's_sign": {"agree": 3, "disagree": 0}, "on_each_pair's_order": {"agree": 3, "disagree": 0}, "mean_difference": 0.0533, "mean_absolute_difference_as_percent_of_the_mean_size": 4.8, "mean_absolute_difference_in_changes_between_members_as_percent_of_their_mean_size": 6.6}}}, {"quantity": "the peak of the total cross section for ionisation by electrons, in Å²", "methods_and_checks": ["The binary-encounter-Bethe (BEB) model, on PySCF's Hartree–Fock orbitals with its threshold moved to DFT's ionisation energy, or on G₀W₀'s levels from ωB97X-D3(BJ). Both have core potentials beyond Ne. On 1 measured peak cross section of a transition metal's compound, BEB on Hartree–Fock's levels is off by 0.30 Å² (2.0%), but that is too few to judge."], "members": [{"member": "ZrCl2", "BEB on Hartree–Fock's levels": 11.1, "BEB on G₀W₀'s levels": 12.5}, {"member": "ZrCl(OH)", "note": "The singlet of ZrCl(OH) lies too close to its triplet to be sure of its spin.", "BEB on Hartree–Fock's levels": 9.97, "BEB on G₀W₀'s levels": 11.4}, {"member": "Zr(OH)2", "note": "The methods disagree on the spin of Zr(OH)2: the singlet is lower in ωB97M-V, by up to 0.05 eV. The relaxed Zr(OH)2 is taken as the triplet in every method.", "BEB on Hartree–Fock's levels": 8.77, "BEB on G₀W₀'s levels": 10.3}], "agreement": {"BEB on G₀W₀'s levels against BEB on Hartree–Fock's levels": {"on_each_member's_sign": {"agree": 3, "disagree": 0}, "on_each_pair's_order": {"agree": 3, "disagree": 0}, "mean_difference": 1.45, "mean_absolute_difference_as_percent_of_the_mean_size": 14.6, "mean_absolute_difference_in_changes_between_members_as_percent_of_their_mean_size": 5.6}}}, {"quantity": "the mean static electronic polarisability, in Å³", "methods_and_checks": ["ωB97M-V without its VV10 term, in PySCF, with all electrons in x2c-TZVPPall and diffuse functions. The polarisability is the electronic part alone, from the dipole in small static fields. The check that follows covers only the members that are marked as within it. On 16 measured polarisabilities (of hydrides, halides, three metallocenes and OsO4), ωB97M-V is off by a mean of 0.31 Å³ (3.6%), which passes the limit of 6% that was set beforehand, as do its trends."], "members": [{"member": "ZrCl2", "ωB97M-V": 13.9}, {"member": "ZrCl(OH)", "note": "The singlet of ZrCl(OH) lies too close to its triplet to be sure of its spin.", "ωB97M-V": 13.7}, {"member": "Zr(OH)2", "note": "The methods disagree on the spin of Zr(OH)2: the singlet is lower in ωB97M-V, by up to 0.05 eV. The relaxed Zr(OH)2 is taken as the triplet in every method.", "ωB97M-V": 13.6}]}]}